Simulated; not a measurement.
{"formula": "Rb2SrCd2O4", "space_group": "C2/m", "property": "electric field gradients and quadrupole couplings", "method": {"name": "r²SCAN", "program": "dft", "known_error": "In our tests on 74 crystals, 83 quadrupole couplings of various elements lay typically 10% from the measured ones, and within 25% four times in five, though small ones can be far off."}, "notes": ["The gradients are for atoms at rest. Vzz is the tensor's principal value of largest size. A coupling is the size of eQVzz/h, for the isotope's tabulated quadrupole moment Q (Stone, IAEA, INDC(NDS)-0833, 2021). A site's number counts its element's sites in the structure's order.", "The remaining notes are on the crystal's structure and ground state.", "The gap of an oxide of Zn, Cd, In or tetravalent Sn in r²SCAN is often half the real one."], "caution": "Some of these results are doubtful; see the notes after them.", "values": {"sites": {"Rb": {"Vzz_1e21_V_per_m2": 7.31, "asymmetry": 0.9, "Vzz_axis": "at 19° to its shortest bond (to O)", "isotope": "87Rb", "quadrupole_coupling_size_MHz": 23.6, "highest_NQR_line_MHz": 13.3}, "Sr": {"Vzz_1e21_V_per_m2": 6.26, "asymmetry": 0.29, "isotope": "87Sr", "quadrupole_coupling_size_MHz": 46.2, "highest_NQR_line_MHz": 7.64}, "Cd": {"Vzz_1e21_V_per_m2": -20.7, "asymmetry": 0.39}, "O1": {"Vzz_1e21_V_per_m2": 3.59, "asymmetry": 0.59, "isotope": "17O", "quadrupole_coupling_size_MHz": 2.22, "highest_NQR_line_MHz": 0.629}, "O2": {"Vzz_1e21_V_per_m2": 9.12, "asymmetry": 0.03, "isotope": "17O", "quadrupole_coupling_size_MHz": 5.65, "highest_NQR_line_MHz": 1.69}}}, "structure": {"cell": {"a": 13.118, "b": 3.797, "c": 9.3, "beta": 129.26}, "sites": [["Rb", "4i", 0.1758, 0, 0.7821], ["Sr", "2a", 0, 0, 0], ["Cd", "4i", 0.3697, 0, 0.6289], ["O", "4i", 0.2184, 0, 0.3334], ["O", "4i", 0.4387, 0, 0.118]], "relaxed_in": "r²SCAN", "starting_structure": "a calculated one from the Alexandria database"}, "ground_state": {"method": "r²SCAN", "program": "dft", "energy_above_hull_meV_per_atom": 0, "magnetic_order": "none"}, "notes_on_the_results": {"notes": ["Where the asymmetry is near 1, Vzz's sign and axis say little."]}, "run_times": {"this_property": ["r²SCAN single point with electric field gradients (9 atoms, 240 k-points): 18 s on 4 vCPUs (Intel Xeon)."]}}